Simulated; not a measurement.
{"film": "amorphous In–Zn oxide (In:Zn = 1:2)", "defect": "one added H", "method": "Plane-wave PAW DFT in VASP 6.6.1, with the potentials In_d, Ga_d_GW, Zn, O and H, at 450 eV, in a periodic amorphous cell of about 72 metal atoms, made self-consistent at the one k-point (¼, ¼, ¼). Each run begins with a rough one in PBEsol, which in a charged cell gives a BRMIX warning, as it starts from neutral atoms. Every run is a single point at a structure that r²SCAN relaxed in our DFT code, in a cell that a learned potential had quenched. A defect's structure is a minimum from a search about one site. It needn't be the lowest there, nor its charge the stable one. The cell has one defect for about 100 O, and a uniform background cancels any charge. Its O are matched to the perfect film's by the least movement, which also names any vacant site, and a distance from the defect is from the nearest of that site and its H. r²SCAN and LAK are meta-GGAs, and HSE06 is a screened hybrid. A quadrupole coupling, as NMR sees it, is C_Q = eQV_zz/h, where V_zz is the largest principal value in size of the electric field gradient at the nucleus, with the atoms at rest and no spin. η is that tensor's asymmetry, from 0 to 1, and near 1 the sign of C_Q means little. Q is 2.85783 for ²H, −25.58 for ¹⁷O, 772 for ¹¹⁵In, 107 for ⁷¹Ga and 122 for ⁶⁷Zn, in mb (Pyykkö, Mol. Phys. 116, 1328, 2018), the last good to 8%. The cores are frozen, so their polarisation is left out. The atoms described are any H, any hydroxyl's O, the nearest metal to any H on metal and, where electrons are trapped, the nearby metal or pair of metals whose spheres gain most s electrons in r²SCAN. Beside an H, those must also match the metals that hold the electrons in our DFT code. If that leaves no O or no metal, the most changed one is added, which is that within 4 Å whose 1s level the defect moves most, up or down. In, Ga and Zn count as bonded to O within 2.65, 2.35 and 2.5 Å, and to H within 2.45, 2.2 and 2.25, and H to O within 1.3.", "film's_making": "The film is modelled by 7 cubic, periodic and stoichiometric cells of 156 atoms, with no surface and no hydrogen of their own. A learned potential cooled each from a melt, at 10 K/ps from 1,900 to 700 K, at no pressure. 1 more of this film's cells was dropped for beginning to crystallise. r²SCAN relaxed the cells to zero pressure, though a cube keeps a shear stress of about 1 GPa, and aged them: it put a vacancy (neutral, and +2) or a proton at each O, or a hydride beside each metal atom, relaxed, undid that and relaxed again, and kept any form that was over 0.04 eV lower with no O–O or metal–metal bond. A wider search can still find lower ones. A sputtered or ALD film isn't made so, and its structure may differ.", "known_errors": "Against PySCF's r²SCAN with all electrons in 11 small molecules, the gradients at In, Ga and Zn were on average 10 to 12% too small with the usual potentials, and 2 to 4% with semicore ones, which free the next s and p shells. With either they were about 4% too small at O, and 3% too large at H. In four cells of amorphous InGaZnO₄, semicore potentials raised In's by 10%, Ga's by 9% and Zn's by 4%. No value here is corrected for that. In five defects' cells with the usual potentials, a cutoff of 600 eV or four k-points moved an element's in r²SCAN by under 1% on average. No larger cell was tried, and no second code has repeated a film.", "lab_check": "Against seven measured couplings of Zn, Ga and O in crystalline oxides and hydroxides, r²SCAN's median miss was 20%, which misses our bar of 15%, LAK's 20% and HSE06's 18%. r²SCAN's were 20 to 26% too small at three Ga, 43% at the one Zn, and up to 17% too large at three O. With semicore potentials, which we tried afterwards, its median miss was 18%. We found none at In or H, or in a film.", "series": "Quadrupole couplings: added H atoms in amorphous In–Zn oxide (In:Zn = 1:2)", "cell": {"name": "cell 7, site 91", "atoms_with_no_defect": "In24 Zn48 O84", "side_Å": 12.44, "film's_density_g/cm³": 6.17}, "charge": "−1", "hydrogen_is": "H on metal", "atoms_within_4_Å_of_the_defect_or_described_below,_by_their_numbers_in_this_cell,_xyz_in_Å": "H 156: 0.00 0.00 0.00; Zn 37: 0.43 0.14 -1.55; Zn 65: -1.04 0.82 1.22; Zn 32: 1.25 -0.64 2.08; O 81: 0.84 -2.20 0.92; O 121: -2.02 -1.01 1.32; O 94: 0.06 2.65 0.77; O 139: 2.43 0.27 -1.59; O 131: -0.38 1.82 -2.25; In 23: -1.12 -2.70 0.26; O 136: -2.63 1.39 0.14; O 151: 0.00 0.66 2.92; O 91: 0.16 -1.36 -2.82; Zn 53: 3.29 0.16 0.18; O 72: 2.67 0.78 1.90; In 5: -3.33 -0.55 -0.38; Zn 61: -2.20 2.06 -1.65; O 84: -2.32 -2.11 -1.41; In 12: 0.52 3.45 -1.16; In 19: 1.36 2.44 2.40; O 145: -2.98 0.28 -2.36; Zn 38: 1.86 -3.42 -0.31", "about_this_form": ["This form came from a search for H on metal, which usually isn't the lowest at this charge: in r²SCAN a hydroxyl beside a metal–metal bond is often lower."], "nuclei": [{"nucleus": "²H of atom 156", "is": "an H on metal", "neighbours_(and_how_many_O_each_metal_has)": "Zn at 1.61 Å (3 O), Zn at 1.79 Å (4 O); nearest O at 2.53 and 2.61 Å", "C_Q_MHz": {"r²SCAN": 0.073, "LAK": 0.075, "HSE06": 0.076}, "η": {"r²SCAN": 0.15, "LAK": 0.15, "HSE06": 0.15}}, {"nucleus": "¹⁷O of atom 131", "is": "the most changed O within 4 Å", "neighbours_(and_how_many_O_each_metal_has)": "Zn at 1.93 Å (4 O), Zn at 2.00 Å (3 O), In at 2.15 Å (5 O), Zn at 2.45 Å (6 O)", "from_the_defect_Å": 2.92, "in_the_perfect_film": "Zn at 1.92 Å (4 O), Zn at 1.94 Å (4 O), In at 2.15 Å (6 O)", "moved_from_there_Å": 0.59, "in_the_perfect_film_in_r²SCAN": {"C_Q_MHz": 4.47, "η": 0.43}, "C_Q_MHz": {"r²SCAN": 2.66, "LAK": 2.54, "HSE06": 2.76}, "η": {"r²SCAN": 0.29, "LAK": 0.32, "HSE06": 0.28}}, {"nucleus": "⁶⁷Zn of atom 37", "is": "the nearest metal to an H on metal", "neighbours": "O at 1.99, 2.00 and 2.01 Å; H at 1.61 Å; nearest metal Zn at 3.05 Å", "from_the_defect_Å": 1.61, "in_the_perfect_film": "O at 1.94, 2.00, 2.01 and 2.01 Å; nearest metal Zn at 3.11 Å", "moved_from_there_Å": 0.33, "in_the_perfect_film_in_r²SCAN": {"C_Q_MHz": -15.0, "η": 0.41}, "C_Q_MHz": {"r²SCAN": 10.0, "LAK": 10.3, "HSE06": 10.4}, "η": {"r²SCAN": 0.91, "LAK": 0.94, "HSE06": 0.96}}], "other_atoms_within_4_Å": {"columns": "the atom (and its neighbours), its distance from the defect in Å, C_Q in MHz in the perfect film in r²SCAN, the same here in r²SCAN, LAK and HSE06, and η here in r²SCAN", "rows": ["Zn 65 (4 O and 1 H, was 4 O) 1.79 42.9 20.5 20.4 20.1 0.71", "Zn 32 (4 O) 2.50 17.8 22.6 23.0 22.9 0.79", "O 81 (InZn3) 2.53 1.91 -1.82 -1.74 -1.81 0.35", "O 121 (In2Zn2) 2.61 2.63 2.57 2.48 2.73 0.93", "O 94 (In3Zn) 2.76 -0.89 -2.22 -2.08 -2.34 0.43", "O 139 (Zn4) 2.92 1.23 -1.55 -1.43 -1.64 0.17", "In 23 (6 O) 2.94 132 226 224 237 0.25", "O 136 (InZn3) 2.98 -1.00 -0.65 -0.60 -0.76 0.95", "O 151 (In2Zn2) 2.99 -1.23 1.45 1.35 1.57 0.49", "O 91 (In3Zn) 3.14 -1.27 -1.99 -1.91 -2.00 0.54", "Zn 53 (4 O) 3.30 11.7 -13.2 -13.5 -13.9 0.15", "O 72 (InZn3) 3.37 -2.98 -3.04 -2.90 -3.13 0.68", "In 5 (5 O) 3.40 161 115 113 121 0.38", "Zn 61 (4 O) 3.44 -18.9 20.2 20.6 20.5 0.48", "O 84 (In3Zn) 3.44 1.53 1.53 1.43 1.66 0.85", "In 12 (5 O, was 6 O) 3.68 231 275 269 292 0.74", "In 19 (6 O) 3.68 -269 -146 -145 -152 0.34", "O 145 (In2Zn2) 3.81 1.53 2.07 1.83 2.28 0.42", "Zn 38 (4 O, was 5 O) 3.90 11.7 18.2 18.6 18.7 0.61"]}, "run_times": ["r²SCAN ground state, with core levels and field gradients, in VASP, 2 runs (156 to 157 atoms): 590 to 626 s each on 16 vCPUs (AMD EPYC).", "LAK ground state, with core levels and field gradients, in VASP (157 atoms): 580 s on 16 vCPUs (AMD EPYC).", "HSE06 ground state, with core levels and field gradients, in VASP (157 atoms): 2,414 s on 16 vCPUs (AMD EPYC)."]}